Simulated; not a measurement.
{"formula": "Hf2FeP", "space_group": "P2_1/m", "property": "magnetic ordering temperature, exchange couplings and magnons", "method": {"name": "r²SCAN linear response, with a classical Monte Carlo", "program": "The DFT code and UppASD 6.0.2"}, "notes": ["The spins are turned slightly, with all the electrons free to relax, and the energy is mapped on E = −Σ J e·e over pairs of unit vectors, so a positive J favours parallel spins.", "The model leaves out anisotropy, which can hold a collinear order against a small gain.", "The Curie–Weiss temperature is much rougher than an ordering temperature, and can have the wrong sign where couplings compete.", "A coupling's neighbours are the number of such pairs that an atom of its first site has, on average.", "An element's sites are numbered as they come in the structure.", "The values leave out spin–orbit coupling.", "The remaining notes are on the crystal's structure and ground state.", "r²SCAN puts the magnetic metals Cr, Fe and Co too low in energy beside many of their compounds, so one that has been made can seem unstable, most of all where that element is among its competing phases.", "r²SCAN can give a metal moments that are too large, or that the real one lacks, and can choose the wrong order."], "caution": "Some of these results are doubtful; see the notes after them.", "values": {"neel_temperature_K": null, "mean_field_temperature_K": null, "curie_weiss_temperature_K": 214, "model_keeps_the_order": false, "magnon_bandwidth_meV": null, "mean_spins_with_what_they_induce_μB": {"Fe": 1.57}, "chief_couplings": [{"pair": "Fe–Fe", "distance_Å": 3.51, "neighbours": 2, "spins": "parallel", "J_meV": 64.2}, {"pair": "Fe–Fe", "distance_Å": 4.29, "neighbours": 2, "spins": "opposed", "J_meV": -21.7}, {"pair": "Fe–Fe", "distance_Å": 4.43, "neighbours": 2, "spins": "opposed", "J_meV": -8.8}, {"pair": "Fe–Fe", "distance_Å": 4.55, "neighbours": 2, "spins": "opposed", "J_meV": -4.6}, {"pair": "Fe–Fe", "distance_Å": 6.31, "neighbours": 4, "spins": "parallel", "J_meV": 3.3}, {"pair": "Fe–Fe", "distance_Å": 7.02, "neighbours": 2, "spins": "parallel", "J_meV": -6.7}]}, "structure": {"cell": {"a": 5.243, "b": 3.512, "c": 7.559, "beta": 108.7}, "sites": [["Hf", "2e", 0.2107, 0.25, 0.425], ["Hf", "2e", 0.7214, 0.25, 0.9316], ["Fe", "2e", 0.1291, 0.25, 0.7838], ["P", "2e", 0.6323, 0.25, 0.2874]], "relaxed_in": "r²SCAN", "starting_structure": "a calculated one from the Alexandria database"}, "ground_state": {"method": "r²SCAN", "program": "dft", "energy_above_hull_meV_per_atom": 112, "magnetic_order": "antiferromagnetic"}, "notes_on_the_results": {"notes": ["In this calculation it is a metal. The moment on Hf1 (0.12 μB) counts as induced, and not as a spin. Induced moments are by Hirshfeld's partitioning.", "All of one atom's couplings add up to: Fe +177 meV. In such a sum each counts as positive where it favours this order. The model fades them out between 12 and 24 Å, and each sum is of the faded ones, though the chief couplings are given whole. In the model, parallel spins lie 61 meV per spin above this order, with the structure held.", "Cooled in UppASD, the model ends in a spiral or canted state, 2.1 meV per spin below this order. That gain is 2.4% of the cooled state's energy. In that state the Fe–Fe pairs at 4.43 Å that are opposed in this order have a mean cosine of +0.32, and the Fe–Fe pairs at 8.46 Å that are parallel in this order have a mean cosine of −0.85.", "In a classical Monte Carlo (UppASD) the cooled state orders at 353 K, against 701 K in mean field. Since that state isn't the collinear order that was calculated, neither of its temperatures is given as a value. Couplings from small turns may not hold so far from the calculated order, so they suggest only that turning some spins would lower it.", "The response is on a k-mesh of 700 points, with a smearing of 0.1 eV.", "A metal's distant couplings converge slowly. In our test on 142 metals of up to 16 atoms, by the force theorem, a k-mesh 1.5 times as fine, with the couplings faded out by 36 Å, changed the mean-field temperature by a median 1%. It changed those stiffnesses and magnon speeds that we would give as values by a median 3%, and one in ten by over 14%, and it reversed the order's stability against small turns in 9 of the metals."]}, "run_times": {"this_property": ["r²SCAN single point (8 atoms, 120 k-points, spin-polarised, light settings): 28 s on 4 vCPUs (Intel Xeon).", "r²SCAN single point with exchange couplings (8 atoms, 700 k-points, spin-polarised): 12 min on 16 vCPUs (Intel Xeon).", "UppASD, classical Heisenberg Monte Carlo temperature scan with the model's ground state (2 spins and 872 couplings per cell, supercells of some thousands of spins): 8.4 min on 2 vCPUs (AMD EPYC).", "Together these used 3.4 vCPU-hours."]}}